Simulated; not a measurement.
{"step": "Ir(EtCp)(chd)* + O* → Ir(cyclo[C(CHCH3)CHCHCHCH])(chd)* + OH*", "covered_by": "O*, 14 in the cell, or 7.7 a nm²", "abbreviations": {"EtCp": "ethylcyclopentadienyl, C7H9", "chd": "1,3-cyclohexadiene, C6H8"}, "face": "Ir(211)", "about": "Part of a network of reactions for the thermal atomic layer deposition of Ir on itself. The slab was cut from the crystal at rev-vdW-DF2's lattice (a = 3.859 Å), and is 8.5 Å thick, with its lowest 50% of atoms held. It has (111) terraces three atoms wide, between (100) steps. In rev-vdW-DF2's tests of this slab with Cl, CO and an adatom, a finer k-mesh than the energies' moved an energy of adsorption by up to 0.008 eV (0.4%), a wider cell (where the site was the same) by 0.009 eV (0.5%), and more held layers by 0.02 eV (1.2%), where the percentages are of those energies' mean size.", "method": "Plane-wave PAW DFT in our DFT code. rev-vdW-DF2 made the structures and vibrations, from starts that learned potentials proposed, and r²SCAN+rVV10, optB88-vdW and RPBE are single points on those structures. optB88-vdW is close kin to rev-vdW-DF2, so their agreement shows little. RPBE has no dispersion, so it binds large fragments too weakly, to the slab and to each other. A star marks what is adsorbed. Energies are electronic, with no zero-point energy unless they say so. PET-MAD ran with D3 dispersion. The slab is Ir120, with its lowest 60 atoms held, in a cell of 1.82 nm² by 27.5 Å, with a dipole correction. Its k-mesh is 2×2 shifted for structures and 2×2 shifted for energies, which are extrapolated from a Gaussian smearing of 0.2 eV. Each energy had a search for lower electronic states. rev-vdW-DF2's also tested for a magnet, and the other methods have spin only where it found one. In a bond or a structure the slab's atoms are marked (s) and the layer's (l), and z is from the slab's highest atom under the layer alone. Atoms count as bonded within 1.22 times the sum of their covalent radii plus 0.1 Å, and hollows of different stacking aren't told apart. Wavenumbers are with the slab held still, so by the reduced mass the stretch of a bond to one of its atoms is too low, by up to about half where that atom is much the lighter. The layer is held still too, so the stretch of a heavy atom's bond to one of its light atoms can be several times too low. The layer's copies are spectators, and whatever the equation names is added to them. Every structure has that same count, which stay whole on the slab but are arranged anew, and its energy is taken against the layer alone, as its own search arranged it, which needn't be the lowest way. What is added can squeeze the spectators into the rest of a small cell, which can cost more than on a wide face at this coverage. Only a metal atom that is added, bare or in a complex, may bond to spectators, and not if one of its ligands is their like. Any other bond to one counts as another species, and so as another step. Whether such a layer would form, or last at a process's temperature, isn't tested here. Each reactant and product is at its lowest found, in a cell of its own with the whole layer. But Ir(EtCp)(chd)* was sought by landing the free molecule, so a lower form may lie behind a barrier. A path may pass through such a form, and the values still count from the given one.", "the_layer_alone_in_rev-vdW-DF2": {"copies_by_their_bonds": {"O to 2 Ir": 10, "O to 3 Ir": 4}}, "search": "The learned potential PET-MAD began 18 scans and 40 guesses with the bonds half made, tried tops in 112 further arrangements of the spectators, and refined the lowest. DFT tried 2 of its lowest paths, and a lower one may exist. Moves between sites, of the spectators too, are taken to be faster than the step.", "known_errors": ["Against 15 barriers of small molecules on Ru, Rh, Ir and NiAl, derived from measurements (three are those of functionals that match molecular beams, one of them RPBE), the mean absolute error was 0.41 eV (46% of the mean size) in rev-vdW-DF2, 0.50 (55%) in r²SCAN+rVV10, 0.35 (39%) in optB88-vdW and 0.16 (18%) in RPBE. On average rev-vdW-DF2 put the 7 from the gas 0.56 eV (77%) too low, the 5 splittings on the surface 0.29 eV (31%) too low and the 3 recombinations 0.28 eV (22%) too high. In rev-vdW-DF2, 29 differences between them of over 0.2 eV (0.87 on average) were 58% off, and 86% had the right sign. So rev-vdW-DF2 missed our pass mark (0.2 eV and 25%, with differences under 50% off and 85% right in sign). RPBE met it. Trends between faces are barely tested. No measured case had a halogen, a precursor or a large ligand, or was on Mo or a silicide.", "In all 26 whole reactions that were checked against tabulated enthalpies (of metal halides, carbonyls and RuO₄), all four methods put the way from the gaseous precursor to the film too far uphill, by a mean 1.6 to 1.9 eV a molecule (47% to 57% of the mean size). Their spread doesn't show this error, and how it's shared among the steps is unknown.", "That check is of clean faces. Among spectators only two values were checked, water's binding among O on Ru and CO's barrier to burning among O on Rh (with 0.44 of a layer, against the measured 0.5), and the mean absolute error was 0.18 eV (20% of the mean size) in rev-vdW-DF2, 0.33 (37%) in r²SCAN+rVV10, 0.18 (21%) in optB88-vdW and 0.27 (30%) in RPBE. These are too few for a pass.", "A lower arrangement may exist. A fragment that is no step's reactant has seldom had such a start.", "Of 161 random states and tops on covered faces, a search twice as long from another seed found one lower by over 0.1 eV for 29 (18%), by 1.12 eV at most, and only a higher one for 25. It found one for 1 of the 2 that had none.", "In 14 random cases with no spin in the narrower cells, VASP's r²SCAN+rVV10 gave the saddles' heights over their two ends within 0.008 eV of this program's on average (1.0% of their mean size), and 0.04 eV at worst."], "outcome": "The top is a saddle that was converged on DFT's forces, with a negative curvature along its mode. DFT relaxations from its two sides gave the structures before and after it. Those could stop at 0.05 eV/Å, so either may be a shelf and no true minimum.", "top_above_the_reactants_eV": {"covered": {"rev-vdW-DF2": 1.52, "r²SCAN+rVV10": 1.95, "optB88-vdW": 1.46, "RPBE": 1.24, "range": "0.71 eV, 46% of their mean size (0.49 eV without RPBE)"}, "clean": {"rev-vdW-DF2": 1.95, "r²SCAN+rVV10": 2.07, "optB88-vdW": 2.03, "RPBE": 2.03}}, "rise_of_the_top_from_the_clean_face_eV": {"rev-vdW-DF2": 3.69, "r²SCAN+rVV10": 3.55, "optB88-vdW": 3.59, "RPBE": 4.87, "range": "1.32 eV, 34% of their mean size (0.14 eV without RPBE)", "signs": "agree"}, "rates": {"about": "By transition-state theory, at kT/h over the highest in free energy of the top and the two sides, with no tunnelling, diffusion or count of equivalent paths. Where two fragments meet, a constant is per site, and is to be multiplied by both coverages. The adsorbate's atoms vibrate harmonically on a rigid slab, with imaginary modes and those under 50 cm⁻¹ raised to that, which understates the entropy of what is loosely bound. They leave out the layer's own vibrations and the entropy of its arrangements. The products apart have no energy here, so no rise to them is counted.", "°C": [200, 300, 400], "forward": {"rev-vdW-DF2_zero_point_change_to_the_top_eV": -0.12, "rev-vdW-DF2_prefactor_over_the_top_at_300_°C_per_s": "7.7e+12", "log10_rate_constant_per_s": {"rev-vdW-DF2": [-2.0, 0.6, 2.5], "r²SCAN+rVV10": [-6.6, -3.1, -0.7], "optB88-vdW": [-1.5, 1.1, 2.9], "RPBE": [1.0, 3.1, 4.6], "range": [7.6, 6.2, 5.3], "range_without_RPBE": [5.1, 4.2, 3.6]}}}, "in_rev-vdW-DF2": {"apart": {"Ir(EtCp)(chd)*": "Ir to 5 Ir; C to 1 Ir (×6); H to 1 Ir", "O*": "O to 3 Ir"}, "along_the_path": {"before": {"eV_against_the_top_on_the_structures_mesh": -1.18, "parting_C6–H7_Å": 1.1, "forming_H7–O32_Å": 2.87, "bonded": "Ir to 5 Ir; C to 1 Ir (×5); O to 2 Ir"}, "top": {"eV_against_the_top_on_the_structures_mesh": 0.0, "parting_C6–H7_Å": 1.48, "forming_H7–O32_Å": 1.19, "bonded": "Ir to 5 Ir; C to 1 Ir (×5); O to 2 Ir"}, "after": {"eV_against_the_top_on_the_structures_mesh": -0.73, "parting_C6–H7_Å": 2.75, "forming_H7–O32_Å": 0.98, "bonded": "Ir to 5 Ir; C to 1 Ir (×5); O to 2 Ir"}}, "at_the_top": {"bonds_to_the_slab_Å": {"Ir1–Ir(s)": [2.67, 2.7, 2.71, 2.84, 2.91], "C9–Ir(s)": [2.42], "C10–Ir(s)": [2.17], "C14–Ir(s)": [2.14], "C16–Ir(s)": [2.16], "C30–Ir(s)": [2.18], "O32–Ir(s)": [2.02, 2.09]}, "own_bonds_Å": {"C2–C6": 1.51, "C6–C9": 1.44, "C9–C10": 1.47, "Ir1–C12": 2.29, "C10–C12": 1.52, "C12–C14": 1.51, "C9–C16": 1.48, "C14–C16": 1.52, "Ir1–C18": 2.23, "Ir1–C20": 2.13, "C18–C20": 1.43, "Ir1–C22": 2.25, "C20–C22": 1.44, "C22–C24": 1.51, "C24–C27": 1.52, "C18–C30": 1.48, "C27–C30": 1.52, "H7–O32": 1.19}, "bader_charge_e": -0.17, "bader_charges_e": {"Ir1": 0.34, "C2": 0.03, "C6": -0.1, "C9": -0.07, "C10": -0.09, "C12": -0.09, "C14": -0.1, "C16": -0.1, "C18": -0.06, "C20": -0.08, "C22": -0.06, "C24": 0.05, "C27": 0.05, "C30": -0.09, "O32": -0.86}, "work_function_eV": {"the_layer_alone": 6.82, "with_it": 5.19}, "wavenumbers_cm-1": "1501i 73 98 101 108 114 120 132 144 178 185 192 222 232 245 270 280 339 347 385 424 440 451 479 486 520 523 535 584 606 615 639 726 730 821 824 836 841 867 883 891 894 930 936 940 944 958 981 993 1005 1012 1026 1036 1057 1066 1084 1110 1116 1131 1140 1158 1168 1196 1199 1232 1234 1260 1294 1313 1324 1344 1346 1368 1385 1401 1415 1418 1425 1433 1446 2896 2904 2907 2913 2936 2953 2982 2984 3009 3014 3023 3028 3051 3067 3083 3092", "to_the_nearest_spectators_Å": ["H4–O(l) 2.14", "H19–O(l) 2.32", "H31–O(l) 2.33"], "structure_Å": "Ir1 0.00 0.00 0.87; C2 6.39 -2.01 3.37; H3 7.37 -1.58 3.62; H4 6.55 -2.89 2.73; H5 5.95 -2.37 4.32; C6 5.52 -0.97 2.72; H7 6.21 -0.48 1.51; H8 5.53 0.02 3.20; C9 4.24 -1.28 2.13; C10 3.22 -0.28 1.82; H11 3.28 0.70 2.31; C12 1.87 -0.98 1.76; H13 1.52 -1.11 2.80; C14 2.26 -2.35 1.25; H15 1.55 -3.16 1.45; C16 3.68 -2.60 1.74; H17 3.87 -3.47 2.38; C18 -0.65 1.77 2.06; H19 -0.09 2.67 1.80; C20 -0.01 0.77 2.86; H21 0.99 0.92 3.27; C22 -0.75 -0.46 2.93; H23 -0.25 -1.35 3.32; C24 -2.24 -0.43 3.15; H25 -2.44 -0.85 4.16; H26 -2.76 -1.11 2.45; C27 -2.80 0.99 3.07; H28 -3.89 0.98 2.93; H29 -2.60 1.51 4.02; C30 -2.12 1.81 1.99; H31 -2.46 2.86 2.05; O32 6.17 0.12 0.49; Ir(s) -0.48 1.44 -1.54; Ir(s) 0.09 -1.20 -1.56; Ir(s) 1.98 0.63 -0.86; Ir(s) -2.57 1.04 0.00; Ir(s) -1.92 -1.63 -0.01; Ir(s) 4.27 -0.28 -0.07; Ir(s) 2.53 -2.14 -0.87; Ir(s) 4.88 -2.97 -0.02; Ir(s) 6.71 0.12 -1.53; O(l) 5.87 -4.15 1.14; O(l) 0.01 4.40 0.25; O(l) -3.05 4.99 1.32"}}, "notes": ["Some of the clean face's values are from a cell of another width."], "doubts": ["Some of these results are doubtful; see the notes after them."], "notes_on_the_results": {"doubts": ["Ir(EtCp)(chd)* has a ring that lies on the surface, and holds its Ir by only one carbon, so it's well on the way to splitting.", "Ir(EtCp)(chd)* on the clean face has a ring that lies on the slab, and holds its Ir by only one carbon, so it's well on the way to splitting."]}, "run_times": ["a search for a fragment's layers with the learned potential PET-MAD (158 atoms): 4,424 s on 16 vCPUs (AMD EPYC).", "anneals by molecular dynamics, and relaxations with a learned potential, and not DFT (134 atoms): 85 s on one shared H100.", "relaxations with a learned potential, and not DFT (134 atoms): 1 s on one shared H100.", "rev-vdW-DF2 relaxation of a slab in our DFT code, 4 runs (134 atoms): 183 to 268 s each on 16 vCPUs (AMD EPYC, Intel Xeon).", "rev-vdW-DF2 single point on a slab in our DFT code, with a search for lower electronic states, 4 runs (134 to 166 atoms): 111 to 1,346 s each on 16 vCPUs (AMD EPYC, Intel Xeon).", "a search for a fragment's poses with the learned potential PET-MAD (151 atoms): 2,101 s on 16 vCPUs (AMD EPYC).", "a search for a step's saddles with the learned potential PET-MAD, 2 runs (152 to 166 atoms): 2,896 to 4,370 s each on 16 vCPUs (AMD EPYC, Intel Xeon).", "a search for a fragment's poses among spectators with the learned potential PET-MAD (165 atoms): 1,675 s on 16 vCPUs (AMD EPYC).", "rev-vdW-DF2 search for a saddle and its ends in our DFT code, with the learned potential PET-MAD choosing the steps (166 atoms): 3,164 s on 16 vCPUs (AMD EPYC).", "r²SCAN+rVV10 single point on a slab in our DFT code, with a search for lower electronic states, 2 runs (134 to 166 atoms): 377 to 823 s each on 16 vCPUs (AMD EPYC, Intel Xeon).", "optB88-vdW single point on a slab in our DFT code, with a search for lower electronic states, 2 runs (134 to 166 atoms): 154 to 332 s each on 16 vCPUs (AMD EPYC, Intel Xeon).", "RPBE single point on a slab in our DFT code, with a search for lower electronic states, 2 runs (134 to 166 atoms): 114 to 224 s each on 16 vCPUs (AMD EPYC, Intel Xeon).", "rev-vdW-DF2 force constants of an adsorbate by finite differences in our DFT code, 6 runs (166 atoms): 1,306 to 4,938 s each on 16 vCPUs (AMD EPYC, Intel Xeon)."]}